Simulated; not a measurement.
{"material": "HfRh3", "space_group": "Pm-3m (221)", "method": "Plane-wave PAW DFT in our DFT code, on a perfect, fully ordered crystal, which may really be disordered, or stable only at another pressure or temperature. The main method, r²SCAN, relaxed it at 0 K within its space group, and searched its primitive cell for a lower electronic or magnetic state. Its Fermi surface is in r²SCAN, PBEsol, LAK (the meta-GGA of Lebeda, Aschebrock and Kümmel), HSE06 and r²SCAN with spin–orbit coupling, all from that structure and any moments, with no further search. Spin–orbit coupling is left out unless it's named. The interpolated bands were cut into sheets at a row of energies, for a thermal mean at 295 K, and Chambers's formula was summed over the electrons' semiclassical orbits on them, without magnetic breakdown. Except in any section on phonons, the scattering isn't calculated. Every state is assumed to have either the same mean free path λ or the same relaxation time, whose size then cancels from the weak-field Hall coefficient.", "definitions": "The Hall tensor R is that of E = (R B) × J, and is negative for electrons. Its mean is a third of its trace. The Hall density is 1/|eR|, from that mean, and counts the carriers only for a single round pocket. ρλ is the resistivity times an equal path, and its mean is that of the mean conductivity. The Hall mobility is the size of the mean R over the mean resistivity, so in an anisotropic metal it mixes directions. It's left out where the anisotropy is extreme, or puts it above the mobility for every choice of axes. The ballistic conductance is per area of the named plane. x lies along a, y in the plane of a and b, and z at right angles to both.", "tests": "Our tests, as shares of a Hall tensor's largest component (or of 0.5e-10 m³/C, if that is more), for assumed scattering: in the main method, finer meshes and sheets moved about 4,000 metals' tensors at 0 K by a median 0.3%, about one in 100 by over 10%, and the worst by 56%. Our own sum over the triangles stands in for the orbits where the usual sheets failed, where ρλ differs over tenfold between directions, or where the tensors at 0 and 295 K lie very far apart. In PBEsol, VASP with BoltzTraP2 repeated 131 cells of up to 8 atoms within a median 2.5% for equal paths and 5% for equal times, though a tenth were over about 20% off, and the worst 73%. The finer settings moved the mean transverse magnetoresistance at 100 T nm by a median 0.3% of itself and up to 20%, where it's over 0.001%. HSE06's k-mesh is twice as coarse as the others', and neither it nor the phonons' meshes were tested.", "lab_check": "Our Hall coefficients missed their lab check, which was fixed beforehand for equal paths. In 15 nonmagnetic compounds at room temperature, two of them silicides and none an aluminide, the main method's differed from the measured ones by a median 59%, with one sign wrong, and 5 of 14 elements' signs were wrong too. For equal times the compounds' differed by 57%, with no sign wrong. With the phonons' own scattering they differed by 39%, with no sign wrong, in the 14 that gave a value. Most of the measurements are of films or were read off figures, and three doubtful ones were left out. Other studies of three of our worst misses, which we looked for only afterwards, differ from those used by up to tenfold and lie nearer to ours, so these figures may overstate our errors up to twofold.", "series": ["The Hf–Rh system: Hall coefficients", "Crystals in Pm-3m with 3 Rh and 1 X in the primitive cell: Hall coefficients"], "with_the_phonons'_scattering": {"method": "The linearised Boltzmann equation was solved at 295 K, at each functional's own 0 K lattice and without spin–orbit coupling, with harmonic phonons and their couplings from density-functional perturbation theory. It leaves out thermal expansion, anharmonicity, defects and all other scattering. The mean free path is ρλ over the resistivity, averaged over three axes.", "by_method": {"r²SCAN": {"Hall_coefficient_1e-10_m3_C": 2.61, "resistivity_uohm_cm": 11.2, "mean_free_path_nm": 6.65, "Hall_mobility_cm2_V_s": 23.0, "cell_lengths_A": [3.916, 3.916, 3.916]}, "PBEsol": {"Hall_coefficient_1e-10_m3_C": 2.71, "resistivity_uohm_cm": 11.1, "mean_free_path_nm": 6.4, "Hall_mobility_cm2_V_s": 24.0, "cell_lengths_A": [3.895, 3.895, 3.895]}, "RPBE": {"Hall_coefficient_1e-10_m3_C": 2.78, "resistivity_uohm_cm": 13.3, "mean_free_path_nm": 5.56, "Hall_mobility_cm2_V_s": 21.0, "cell_lengths_A": [3.972, 3.972, 3.972]}}, "the_resistivity's_lab_check": "This method missed its lab check. At room temperature the main method differed from the measured phonon-limited resistivities of 10 compounds by a factor of 1.6 on average (7 too low). Studies of one compound can differ by 70%. It differed from 16 less certain values, most of which include defects' resistance, by a factor of 1.9 on average (15 too low)."}, "Hall_coefficient_at_295_K_for_assumed_scattering_1e-10_m3_C": {"r²SCAN": {"equal_mean_free_paths": 1.37, "equal_relaxation_times": 1.93}, "PBEsol": {"equal_mean_free_paths": 1.36, "equal_relaxation_times": 1.96}, "LAK": {"equal_mean_free_paths": 1.33, "equal_relaxation_times": 1.95}, "HSE06": {"equal_mean_free_paths": 1.62, "equal_relaxation_times": 2.14}, "r²SCAN with spin–orbit coupling": {"equal_mean_free_paths": 1.41, "equal_relaxation_times": 1.95}}, "its_mean_for_equal_paths": {"sign": "All 5 methods with a value have it positive, though they share that assumption.", "range_across_methods_1e-10_m3_C": 0.29, "as_percent_of_their_mean_size": 20.0}, "from_that_mean": {"r²SCAN": {"sign": "as of holes", "Hall_density_1e22_per_cm3": 4.56, "Hall_density_per_atom": 0.685, "Hall_mobility_for_each_nm_of_path_cm2_V_s": 1.84}, "PBEsol": {"sign": "as of holes", "Hall_density_1e22_per_cm3": 4.57, "Hall_density_per_atom": 0.687, "Hall_mobility_for_each_nm_of_path_cm2_V_s": 1.9}, "LAK": {"sign": "as of holes", "Hall_density_1e22_per_cm3": 4.69, "Hall_density_per_atom": 0.704, "Hall_mobility_for_each_nm_of_path_cm2_V_s": 1.77}, "HSE06": {"sign": "as of holes", "Hall_density_1e22_per_cm3": 3.86, "Hall_density_per_atom": 0.579, "Hall_mobility_for_each_nm_of_path_cm2_V_s": 2.01}, "r²SCAN with spin–orbit coupling": {"sign": "as of holes", "Hall_density_1e22_per_cm3": 4.43, "Hall_density_per_atom": 0.666, "Hall_mobility_for_each_nm_of_path_cm2_V_s": 1.88}}, "by_band_in_r²SCAN_for_equal_paths": {"about": "The bands near the Fermi level, upwards in energy, but for those with next to no part. Two that a screw axis sticks together on a face of the zone count as one.", "bands": [{"percent_of_the_conductivity": 8.1, "part_of_the_mean_Hall_coefficient_1e-10_m3_C": 0.347}, {"percent_of_the_conductivity": 9.2, "part_of_the_mean_Hall_coefficient_1e-10_m3_C": 0.368}, {"percent_of_the_conductivity": 17.3, "part_of_the_mean_Hall_coefficient_1e-10_m3_C": 0.504}, {"percent_of_the_conductivity": 45.4, "part_of_the_mean_Hall_coefficient_1e-10_m3_C": 0.837}, {"percent_of_the_conductivity": 20.0, "part_of_the_mean_Hall_coefficient_1e-10_m3_C": -0.688}]}, "magnetoresistance": {"about": "The rise of the resistivity in a field, in % and to no finer than 0.001, for equal paths. It depends only on the field times the path. A mean is over fields and currents along x, y and z. These values have no lab check.", "transverse_mean": {"r²SCAN": {"100 T nm": 0.35, "1000 T nm": 17.0}, "PBEsol": {"100 T nm": 0.53, "1000 T nm": 20.0}, "LAK": {"100 T nm": 0.3, "1000 T nm": 17.0}, "HSE06": {"100 T nm": 0.31, "1000 T nm": 17.0}, "r²SCAN with spin–orbit coupling": {"100 T nm": 0.3, "1000 T nm": 17.0}}, "longitudinal_mean": {"r²SCAN": {"100 T nm": 0.13, "1000 T nm": 3.1}, "PBEsol": {"100 T nm": 0.2, "1000 T nm": 4.0}, "LAK": {"100 T nm": 0.12, "1000 T nm": 3.2}, "HSE06": {"100 T nm": 0.14, "1000 T nm": 3.6}, "r²SCAN with spin–orbit coupling": {"100 T nm": 0.089, "1000 T nm": 2.9}}}, "Fermi_surface": {"r²SCAN": {"rho_lambda_1e-16_ohm_m2": 7.42, "mean_speed_1e5_m_s": 5.73, "ballistic_conductance_1e15_S_m2": {"(001)": 0.991, "(110)": 1.0, "(111)": 1.03}}, "PBEsol": {"rho_lambda_1e-16_ohm_m2": 7.18, "mean_speed_1e5_m_s": 5.27, "ballistic_conductance_1e15_S_m2": {"(001)": 1.04, "(110)": 1.03, "(111)": 1.06}}, "LAK": {"rho_lambda_1e-16_ohm_m2": 7.52, "mean_speed_1e5_m_s": 5.86, "ballistic_conductance_1e15_S_m2": {"(001)": 0.971, "(110)": 0.988, "(111)": 1.02}}, "HSE06": {"rho_lambda_1e-16_ohm_m2": 8.06, "mean_speed_1e5_m_s": 7.01, "ballistic_conductance_1e15_S_m2": {"(001)": 0.884, "(110)": 0.922, "(111)": 0.96}}, "r²SCAN with spin–orbit coupling": {"rho_lambda_1e-16_ohm_m2": 7.49, "mean_speed_1e5_m_s": 5.59, "ballistic_conductance_1e15_S_m2": {"(001)": 0.985, "(110)": 0.991, "(111)": 1.02}}}, "at_0_K": {"Hall_coefficient_1e-10_m3_C": {"r²SCAN": {"equal_mean_free_paths": 1.41, "equal_relaxation_times": 1.93}}, "largest_change_of_a_component_with_finer_meshes_and_sheets_in_r²SCAN": {"equal_mean_free_paths": {"1e-10_m3_C": 0.002, "percent_of_the_largest_component": 0.1}, "equal_relaxation_times": {"1e-10_m3_C": 0.005, "percent_of_the_largest_component": 0.2}}}, "copper_calculated_likewise": {"Hall_coefficient_at_295_K_1e-10_m3_C": {"with_the_phonons'_scattering": {"r²SCAN": -0.399, "PBEsol": -0.389, "RPBE": -0.477}, "equal_mean_free_paths": {"r²SCAN": -0.357, "PBEsol": -0.358, "LAK": -0.35, "HSE06": -0.375}, "equal_relaxation_times": {"r²SCAN": -0.452, "PBEsol": -0.453, "LAK": -0.444, "HSE06": -0.472}}, "transverse_magnetoresistance_at_100_T_nm_percent": {"r²SCAN": 0.027, "PBEsol": 0.027, "LAK": 0.027, "HSE06": 0.028}}, "structure_in_r²SCAN": {"conventional_cell": {"lengths_A": [3.9162, 3.9162, 3.9162], "angles_deg": [90.0, 90.0, 90.0]}, "primitive_vectors_A": [[3.9162, 0.0, 0.0], [0.0, 3.9162, 0.0], [0.0, 0.0, 3.9162]], "fractional_sites": [["Hf", 0.0, 0.0, 0.0], ["Rh", 0.0, 0.5, 0.5], ["Rh", 0.5, 0.0, 0.5], ["Rh", 0.5, 0.5, 0.0]]}, "run_times": ["r²SCAN relaxation of the crystal, with a search for lower electronic states, in our DFT code (4 atoms): 25 s on 32 vCPUs (AMD EPYC).", "r²SCAN Fermi sheets at 295 K, with their orbits in a magnetic field, in our DFT code (4 atoms): 332 s on 16 vCPUs (Intel Xeon).", "r²SCAN Fermi sheets at 0 K, with their orbits in a magnetic field, in our DFT code, 2 runs (4 atoms): 15 to 24 s each on 16 vCPUs (AMD EPYC).", "PBEsol Fermi sheets at 295 K, with their orbits in a magnetic field, in our DFT code (4 atoms): 251 s on 16 vCPUs (Intel Xeon).", "LAK Fermi sheets at 295 K, with their orbits in a magnetic field, in our DFT code (4 atoms): 55 s on 16 vCPUs (Intel Xeon).", "HSE06 Fermi sheets at 295 K, with their orbits in a magnetic field, in our DFT code (4 atoms): 58 s on 16 vCPUs (AMD EPYC 9755).", "r²SCAN with spin–orbit coupling Fermi sheets at 295 K, with their orbits in a magnetic field, in our DFT code (4 atoms): 48 s on 16 vCPUs (AMD EPYC 9R45).", "r²SCAN phonons and their Hall coefficient, in our DFT code (4 atoms): 672 s on 32 vCPUs (AMD EPYC 9755).", "PBEsol relaxation of the crystal, with a search for lower electronic states, in our DFT code (4 atoms): 40 s on 32 vCPUs (Intel Xeon).", "PBEsol phonons and their Hall coefficient, in our DFT code (4 atoms): 296 s on 32 vCPUs (AMD EPYC).", "RPBE relaxation of the crystal, with a search for lower electronic states, in our DFT code (4 atoms): 40 s on 32 vCPUs (Intel Xeon).", "RPBE phonons and their Hall coefficient, in our DFT code (4 atoms): 523 s on 32 vCPUs (AMD EPYC 9755)."]}